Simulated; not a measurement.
{"formula": "MnSn2O6", "space_group": "P4_2/mnm", "property": "magnetocrystalline anisotropy and orbital moments", "method": {"name": "r²SCAN with spin–orbit coupling, in the projected form, by second variation, without the spins' canting", "program": "dft", "known_error": "On insulators with first-row d³ or high-spin d⁵ ions in our tests, it missed the measured anisotropy by up to 0.35 meV per magnetic atom. On eight of those in the DFT code, second variation missed by up to 0.13 meV, which was half of that crystal's measured value, and gave the wrong sign for one with a tiny anisotropy. r²SCAN has no unique form for spins that can tilt. On 60 random magnets with small cells, in the DFT code but with older PAW data and coarser k-meshes, the spin–orbit part in its multicollinear form, which we trust less, differed from the projected form's by a median of 21%, and had the other sign for 6."}, "notes": ["The anisotropy is for 0 K, and includes the dipolar energy. We haven't tested the orbital moments against measurements.", "The remaining notes are on the crystal's structure and ground state.", "In our tests on oxides, the gap in r²SCAN with a U missed measured ones by 0.5 eV on average, and was about as often too wide as too narrow.", "r²SCAN+U can choose the wrong magnetic order, or give one to a crystal that really has none."], "caution": "Some of these results are doubtful; see the notes after them.", "structure": {"cell": {"a": 4.641, "c": 9.306}, "sites": [["Mn", "2a", 0, 0, 0], ["Sn", "4e", 0, 0, 0.3339], ["O", "4f", 0.2928, 0.2928, 0], ["O", "8j", 0.3123, 0.3123, 0.3425]], "relaxed_in": "r²SCAN+U (U = 1.7 eV on Mn)", "starting_structure": "a calculated one from the Alexandria database"}, "values": {"anisotropy_constant_MJ_per_m3": -0.13, "anisotropy_energy_meV_per_magnetic_atom": -0.084, "easy_plane_at_right_angles_to": "c", "direction_is_clear_of_the_known_error": false, "field_that_turns_it_out_of_the_plane_T": 0.97, "spin_magnetisation_T": 0.35, "orbital_moments_μB": {"spins along c": {"Mn": -0.015}, "spins along a": {"Mn": -0.018}}}, "ground_state": {"method": "r²SCAN+U", "program": "dft", "energy_above_hull_meV_per_atom": 40, "magnetic_order": "ferromagnetic"}, "notes_on_the_results": {"notes": ["Spin–orbit coupling is added to the collinear state by second variation. In r²SCAN the spin moments within atomic spheres are Mn 2.55 μB. This calculation leaves out the U, so its moments and gap differ from the ground state's. Without spin–orbit coupling, and on a rough k-mesh, the gap is about 1.6 eV.", "The spins come out lying in the plane at right angles to c. Along c they cost 0.084 meV per magnetic atom more, so K = −0.135 MJ/m³. In our tests on insulators semilocal functionals have missed by as much as this K, so which direction is easiest is in some doubt.", "In meV per magnetic atom, the energy along a less that along c is made of −0.083 from spin–orbit coupling in second variation and −0.002 from the dipolar fields between the atoms (without a sample's shape). Half the change in each element's spin–orbit energy is Mn −0.075, Sn −0.002, O −0.006. That splits what two elements cause together equally between them, and would add up to the first part if second order were exact.", "Orbital moments are means over a site's atoms, projected on orthogonalised (Löwdin) atomic orbitals, in second variation, and positive where parallel to the atom's spin.", "As a magnet it has no easy axis, and so no magnetic hardness.", "The dipolar part is summed over the spin density of the run without spin–orbit coupling. It leaves out each atom's field on itself, taking an atom to be all the points that lie nearest to it. With touching spheres as the atoms, it would be −0.007 meV per magnetic atom, in place of −0.002.", "In its projected form, r²SCAN sees the spin density only along the direction that is being tested, so a tilt of the spins away from that direction has no exchange field. Symmetry lets the spins cant when they lie along some of these directions. The projected form leaves out the energy of that canting, which can exceed the whole anisotropy, and reverse its sign. Second variation in the multicollinear form, which includes canting but can also give an ion a false anisotropy, above all one of spin ½, would make the whole energy along a less that along c −0.088 meV per magnetic atom, in place of −0.084.", "The finest k-mesh has 600 points, with a smearing of 0.05 eV. The directions are compared by their free energies at that smearing. The PAW data and the cutoff, of 594 eV, are the defaults of the DFT code."]}, "run_times": {"this_property": ["r²SCAN single point (18 atoms, 75 k-points, spin-polarised): 23 s on 4 vCPUs (Intel Xeon).", "NumPy and SciPy, dipolar sum over the spin density: 22 s on 4 vCPUs (Intel Xeon).", "r²SCAN single point with force-theorem magnetic anisotropy, continued from the converged state, 2 runs (18 atoms, 75 k-points, 600-point k-mesh for the non-self-consistent bands, spin-polarised): 3.8 to 5.1 min each on 4 vCPUs (Intel Xeon).", "Together these used 38 vCPU-minutes."]}}